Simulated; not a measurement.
{"formula": "ZrV6Ga6", "space_group": "Immm", "property": "relaxed structure and formation energy", "method": {"name": "r²SCAN", "program": "dft", "known_error": "On magnetic metals in our tests, it missed measured formation enthalpies by 0.08 eV per atom and volumes by 2% on average. Its competing phases and elements may have used any of our builds. Put on one zero, their energies agreed within 0.13 meV per atom in nine of ten, but about one magnetic run in fifty ended in another state."}, "notes": ["A learned potential took the relaxation's first steps, and DFT finished it. No distortion of lower symmetry was looked for, except any that an order of spins or orbitals brings, so the crystal may be unstable against one.", "The hull is built from a list of measured and predicted phases of these elements, in the same method. Most of those were relaxed by a learned potential and then loosely by DFT, which in a few left the potential's cell as it was.", "In our tests the cohesive energies of 22 transition metals missed by 0.4 eV per atom on average, and a compound carries its elements' errors in proportion.", "The states at the Fermi level are averaged over about 0.1 eV.", "A label such as V1 counts that element's sites, in the structure's order.", "The formation energy is relative to ω-Zr (lower in r²SCAN than its usual form), bcc V and α-Ga.", "Our list of phases has no other structure of this formula, so none was compared.", "A non-collinear magnetic order, of which none was calculated, may be lower."], "caution": "Some of these results are doubtful; see the notes after them.", "structure": {"cell": {"a": 5.168, "b": 8.834, "c": 8.884}, "sites": [["Zr", "2a", 0, 0, 0], ["V", "4j", 0.5, 0, 0.2428], ["V", "8k", 0.25, 0.25, 0.25], ["Ga", "4g", 0, 0.3377, 0], ["Ga", "4h", 0, 0.3271, 0.5], ["Ga", "4i", 0, 0, 0.3148]], "relaxed_in": "r²SCAN", "before_relaxation": {"source": "a calculated one from the Alexandria database", "space_group": "Immm", "cell": {"a": 5.142, "b": 8.837, "c": 8.934}, "sites": [["Zr", "2a", 0, 0, 0], ["V", "4j", 0.5, 0, 0.242], ["V", "8k", 0.25, 0.25, 0.25], ["Ga", "4g", 0, 0.3388, 0], ["Ga", "4h", 0, 0.3263, 0.5], ["Ga", "4i", 0, 0, 0.316]]}}, "values": {"formation_energy_eV_per_atom": -0.304, "energy_above_hull_meV_per_atom": 96, "cohesive_energy_eV_per_atom": 4.21, "band_gap_eV": 0.0, "states_at_fermi_level_per_eV_per_atom": 0.55, "unenhanced_sommerfeld_coefficient_mJ_per_K2_per_mol_of_atoms": 1.29, "density_g_per_cm3": 6.68, "volume_Å3_per_atom": 15.6, "magnetic_order": "ferrimagnetic", "kind_of_order_is_decided_in_this_method": false, "net_moment_μB_per_formula_unit": 0.8, "dimensions_of_bonding": 3, "is_polar": false, "nearest_neighbours_Å": {"V–V": 2.56, "V–Ga": 2.62, "Zr–Ga": 2.8}, "neighbours": {"Zr": "8 Ga (2 at 2.80, 2 at 2.98 and 4 at 3.00 Å) and 12 V (4 at 3.37 and 8 at 3.39 Å)", "V1": "4 V at 2.56 Å, 6 Ga (2 at 2.64, 2 at 2.66 and 2 at 2.70 Å) and 2 Zr at 3.37 Å [distorted icosahedron]", "V2": "4 V (2 at 2.56 and 2 at 2.58 Å), 6 Ga (2 at 2.62, 2 at 2.66 and 2 at 2.68 Å) and 2 Zr at 3.39 Å [distorted icosahedron]", "Ga1": "6 V (4 at 2.68 and 2 at 2.70 Å), 3 Ga (1 at 2.87 and 2 at 2.97 Å) and 1 Zr at 2.98 Å", "Ga2": "6 V (2 at 2.64 and 4 at 2.66 Å), 5 Ga (2 at 2.97, 1 at 3.06 and 2 at 3.32 Å) and 2 Zr at 3.00 Å", "Ga3": "6 V (4 at 2.62 and 2 at 2.66 Å), 1 Zr at 2.80 Å and 7 Ga (1 at 3.29, 2 at 3.32 and 4 at 3.38 Å)"}, "lowest_mixture_of_other_formulas": [{"formula": "ZrV2Ga4", "space_group": "I4/mmm", "share_of_atoms": 0.538, "formation_energy_eV_per_atom": -0.498, "structure_is_from": "the Materials Project"}, {"formula": "V3Ga", "space_group": "Fm-3m", "share_of_atoms": 0.308, "formation_energy_eV_per_atom": -0.278, "structure_is_from": "our own calculations"}, {"formula": "VGa", "space_group": "P4/mmm", "share_of_atoms": 0.154, "formation_energy_eV_per_atom": -0.301, "structure_is_by_analogy": true}], "energy_above_that_mixture_meV_per_atom": 96}, "notes_on_the_results": {"notes": ["The magnetic order is undecided, since the lowest states are too close to rank with confidence. Only some starts reach its moments, and DFT often gives such a metal moments that the real one lacks, so this one's may not be real."]}, "run_times": {"relaxation_and_ground_state": ["The learned potential PET-OMat, first guess at the structure, which DFT may not use (13 atoms): 10 s on 4 vCPUs (AMD EPYC).", "r²SCAN single point, 5 runs (13 atoms): from 7 s (160 k-points, light settings) to 17 s (160 k-points, spin-polarised, light settings) on 4 vCPUs (AMD EPYC), summing to 62 s.", "r²SCAN single point, 8 runs: from 9 s (13 atoms, 500 k-points) to 61 s (26 atoms, 250 k-points, spin-polarised) on 16 vCPUs (AMD EPYC), summing to 3.5 min.", "r²SCAN relaxation, 4 runs: from 10 s (13 atoms, 180 k-points, 6 steps) to 49 s (26 atoms, 90 k-points, spin-polarised, 5 steps) on 16 vCPUs (AMD EPYC), summing to 88 s.", "r²SCAN single point, 3 runs (13 atoms, spin-polarised): from 63 s (45 k-points) to 1.9 min (160 k-points, light settings) on 4 vCPUs (AMD EPYC), summing to 4.1 min.", "r²SCAN single point, 3 runs (26 atoms, spin-polarised, light settings): from 38 s to 61 s (both of those: 96 k-points) on 16 vCPUs, summing to 2.4 min.", "r²SCAN single point with band energies (13 atoms, 500 k-points, bands at 228 k-points, spin-polarised): 23 s on 16 vCPUs (AMD EPYC).", "Together these used 2.4 vCPU-hours."]}}